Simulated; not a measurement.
{"formula": "Cd2PdCl6", "space_group": "C2/c", "property": "relaxed structure and formation energy", "method": {"name": "r²SCAN+rVV10", "program": "dft"}, "notes": ["A learned potential took the relaxation's first steps, and DFT finished it. No distortion of lower symmetry was looked for, except any that an order of spins or orbitals brings, so the crystal may be unstable against one.", "The hull is built from a list of measured and predicted phases of these elements, in the same method. Most of those were relaxed by a learned potential and then loosely by DFT, which in a few left the potential's cell as it was.", "In our tests the cohesive energies of 22 transition metals missed by 0.4 eV per atom on average, and a compound carries its elements' errors in proportion.", "A label such as Cl1 counts that element's sites, in the structure's order.", "Our list of phases has no other structure of this formula, so none was compared.", "In our tests on compounds of Rh, Ir, Pd, Pt or Au with oxygen or a halogen, the gap in r²SCAN+rVV10 was typically 30 to 50% narrower than HSE06's, which may itself be too wide."], "values": {"formation_energy_eV_per_atom": -1.113, "energy_above_hull_meV_per_atom": 77, "cohesive_energy_eV_per_atom": 2.78, "band_gap_eV": 1.88, "gap_is_direct": false, "least_direct_gap_eV": 1.94, "density_g_per_cm3": 3.9, "volume_Å3_per_atom": 25.72, "magnetic_order": "none", "dimensions_of_bonding": 3, "is_polar": false, "nearest_neighbours_Å": {"Pd–Cl": 2.3, "Cd–Cl": 2.46}, "neighbours": {"Cd": "6 Cl at 2.46 to 3.03 Å", "Pd": "4 Cl (2 at 2.30 and 2 at 2.31 Å) [PdCl₄ square]", "Cl1": "1 Pd at 2.31 Å and 1 Cd at 2.51 Å (Pd–Cl–Cd 103°)", "Cl2": "2 Cd at 2.46 and 2.52 Å (107° apart)", "Cl3": "1 Pd at 2.30 Å and 3 Cd (1 at 2.70, 1 at 2.90 and 1 at 3.03 Å)"}, "shortest_distances_of_other_pairs_Å": {"Cd–Pd": 3.78}, "lowest_mixture_of_other_formulas": [{"formula": "CdCl2", "space_group": "R-3m", "share_of_atoms": 0.667, "formation_energy_eV_per_atom": -1.429, "structure_is_from": "the Materials Project"}, {"formula": "PdCl2", "space_group": "P2_1/c", "share_of_atoms": 0.333, "formation_energy_eV_per_atom": -0.712, "structure_is_from": "the Materials Project"}], "energy_above_that_mixture_meV_per_atom": 77}, "structure": {"cell": {"a": 13.858, "b": 10.025, "c": 7.348, "beta": 114.92}, "sites": [["Cd", "8f", 0.2424, 0.0804, 0.3056], ["Pd", "4e", 0, 0.3346, 0.25], ["Cl", "8f", 0.0726, 0.3331, 0.5962], ["Cl", "8f", 0.1359, 0.0555, 0.9327], ["Cl", "8f", 0.1683, 0.3331, 0.2595]], "relaxed_in": "r²SCAN+rVV10", "before_relaxation": {"source": "a calculated one from the Alexandria database", "space_group": "C2/c", "cell": {"a": 14.808, "b": 10.914, "c": 7.412, "beta": 118.03}, "sites": [["Cd", "8f", 0.237, 0.099, 0.3116], ["Pd", "4e", 0, 0.3277, 0.25], ["Cl", "8f", 0.0834, 0.3347, 0.6043], ["Cl", "8f", 0.1507, 0.053, 0.9286], ["Cl", "8f", 0.1575, 0.3254, 0.2521]]}}, "notes_on_the_results": {"notes": ["Through its 6 Cl, Cd shares edges with 3 Cd and 1 Pd, and corners with 2 Cd (Cd–Cl–Cd 131°) and 2 Pd. Through its 4 Cl, Pd shares edges with 2 Cd, and corners with 4 Cd.", "The formation energy is relative to hcp Cd, fcc Pd (ferromagnetic in r²SCAN+rVV10, unlike the real metal; the moments lower that metal by about 10 meV per Pd atom) and Cl₂ molecules.", "No moments survive from a start with parallel spins.", "The band gap is indirect, from the zone-boundary point k = (0.5, 0.5, −0.5) to the zone-boundary point k = (1, 0, 0). The least direct gap lies at the zone-boundary point k = (1, 0, 0). Here k is in the reciprocal axes of the conventional cell."], "on_the_method": {"known_error": "On compounds with a large volume per atom in our tests, it missed measured formation enthalpies by 0.06 eV per atom and volumes by 1.7% on average. Its competing phases and elements may have used any of our builds. Put on one zero, their energies agreed within 0.13 meV per atom in nine of ten, but about one magnetic run in fifty ended in another state."}}, "run_times": {"relaxation_and_ground_state": ["The learned potential PET-MAD, first guess at the structure, which DFT may not use (18 atoms): 16 s on 4 vCPUs (AMD EPYC).", "r²SCAN+rVV10 single point, 2 runs (18 atoms): 7 s (24 k-points, spin-polarised) and 10 s (80 k-points) on 16 vCPUs (Intel Xeon).", "r²SCAN+rVV10 relaxation (18 atoms, 24 k-points, 6 steps): 14 s on 16 vCPUs (Intel Xeon).", "r²SCAN+rVV10 single point with band energies, 2 runs (18 atoms, 24 k-points): 9 s (bands at 68 k-points) and 17 s (bands at 35 k-points) on 16 vCPUs.", "Together these used 16 vCPU-minutes."]}}